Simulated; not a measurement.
{"material": "amorphous Hf₀.₇Sr₀.₃O₁.₇ on 4H-SiC", "family": "amorphous insulators on GaN and silicon carbide", "design": {"channel": "4H-SiC", "host": "Hf", "guest": "Sr", "share": 0.3, "nitrogen": 0}, "what": "one periodic stack of amorphous Hf₀.₇Sr₀.₃O₁.₇ and 4H-SiC(0001), with two interfaces", "formula": "Hf24Sr10C120H24O70Si120", "method": "Quenched from the melt with the learned potential PET-MAD, and partly relaxed in r²SCAN with the channel's inner planes held. The barriers use this stack's line-up, HSE06 edges for the channel, and dielectric-dependent PBE0 edges for the vibrating glass. The channel is two mirrored halves, whose backs are capped with hydrogen and face each other across a gap.", "check_against_measurements": {"summary": "Barriers for holes were compared with 18 photoemission values from three groups, mostly of simple oxides on GaN. A change of insulator within one group's values was 0.63 eV off, against 1.03 eV for predicting no change, but among the metal oxides alone it was hardly better than predicting no change. Barriers for electrons failed the same check (1.6 eV off, no better than no change), and oxynitrides, the interface's own dipole and the other properties are unchecked.", "properties": {"barrier for holes": {"bar": "missed, with an error in a change of 0.63 eV, where 0.5 was allowed and predicting no change gives 1.03", "least_change_taken_as_resolved": "0.65 eV"}}, "failed": {"barrier for electrons": "an error in a change of 1.63 eV, against a bar of 0.50 and 1.60 for predicting no change"}}, "known_limit": "Against 12 measured cases on GaN and SiC, ten of this method's conduction edges were within about 0.8 eV, as often high as low. MgO's was about 3 eV too low, and that of an oxide of Al and Ti 1.5 eV too high. So a change in the barrier for electrons between insulators was no better than predicting none.", "caveats": ["By our own rule, a cell is partly crystallised if its cations' strongest Bragg peak is over half a perfect crystal's. Glassy ones have 0.15 to 0.4 of it, and some lie between.", "The hybrid's gaps of these glasses can miss those of real films by about 2 eV either way. Silica's is 9.9 eV against a measured 8.9 (Afanas'ev and Stesmans, 2000), and MgO's barriers on GaN are 2.3 eV for holes and 0.1 for electrons, against a measured 1.2 and 2.8 (Supardan and colleagues, 2019)."], "against_photoemission": "This very pair wasn't compared. In the check's HfO₂ on 4H-SiC, the insulator's conduction edge over the channel's valence edge is 0.23 eV above one group's measured value, and the barrier for holes is 0.57 eV above one group's measured value. This design may miss by another amount.", "quench_ps": 13.8, "partly_crystallised": false, "strongest_bragg_peak_of_the_cations": 0.333, "barriers_ev": {"electrons": 0.613, "holes": 2.324}, "r2scan_gap_at_one_k_point_ev": 0.917, "largest_force_left_ev_angstrom": 0.197, "structure_from_learned_potential": {"lattice_angstrom": [[9.228, 5.328, 0.0], [-9.228, 5.328, 0.0], [0.0, 0.0, 45.251]], "sites_fractional": [["Si", 0.9959, 0.4915, 0.6074], ["Si", 0.1672, 0.8447, 0.6061], ["Si", 0.9957, 0.9985, 0.6059], ["Si", 0.1673, 0.3338, 0.6063], ["Si", 0.3291, 0.6719, 0.6072], ["Si", 0.3349, 0.171, 0.6036], ["Si", 0.4984, 0.5017, 0.6056], ["Si", 0.6655, 0.8366, 0.6072], ["Si", 0.5005, 0.003, 0.6062], ["Si", 0.6673, 0.3342, 0.6068], ["Si", 0.8372, 0.6669, 0.6089], ["Si", 0.8326, 0.1651, 0.6046], ["C", 0.1608, 0.6686, 0.5936], ["C", 0.3361, 0.0043, 0.5914], ["C", 0.165, 0.1662, 0.5918], ["C", 0.332, 0.5034, 0.5926], ["C", 0.4988, 0.835, 0.5924], ["C", 0.5021, 0.3368, 0.5915], ["C", 0.6681, 0.6688, 0.5939], ["C", 0.8314, 0.9988, 0.5915], ["C", 0.667, 0.1688, 0.592], ["C", 0.8333, 0.4991, 0.5932], ["C", 0.9978, 0.8343, 0.5919], ["C", 0.0005, 0.3313, 0.5915], ["Si", 0.1651, 0.6669, 0.551], ["Si", 0.3338, 0.0004, 0.5498], ["Si", 0.1659, 0.1664, 0.55], ["Si", 0.333, 0.5009, 0.5505], ["Si", 0.4998, 0.8334, 0.5505], ["Si", 0.5009, 0.3342, 0.5499], ["Si", 0.6673, 0.6674, 0.5511], ["Si", 0.8329, 0.9993, 0.55], ["Si", 0.6666, 0.1672, 0.5502], ["Si", 0.8335, 0.5, 0.5509], ["Si", 0.9992, 0.833, 0.5504], ["Si", 0.0003, 0.3332, 0.55], ["C", 0.1667, 0.5, 0.5362], ["C", 0.3333, 0.8333, 0.5362], ["C", 0.1667, 1.0, 0.5362], ["C", 0.3333, 0.3333, 0.5362], ["C", 0.5, 0.6667, 0.5362], ["C", 0.5, 0.1667, 0.5362], ["C", 0.6667, 0.5, 0.5362], ["C", 0.8333, 0.8333, 0.5362], ["C", 0.6667, 1.0, 0.5362], ["C", 0.8333, 0.3333, 0.5362], ["C", 0.0, 0.6667, 0.5362], ["C", 0.0, 0.1667, 0.5362], ["Si", 0.1667, 0.5, 0.4943], ["Si", 0.3333, 0.8333, 0.4943], ["Si", 0.1667, 1.0, 0.4943], ["Si", 0.3333, 0.3333, 0.4943], ["Si", 0.5, 0.6667, 0.4943], ["Si", 0.5, 0.1667, 0.4943], ["Si", 0.6667, 0.5, 0.4943], ["Si", 0.8333, 0.8333, 0.4943], ["Si", 0.6667, 1.0, 0.4943], ["Si", 0.8333, 0.3333, 0.4943], ["Si", 0.0, 0.6667, 0.4943], ["Si", 0.0, 0.1667, 0.4943], ["C", 0.1667, 0.6667, 0.4804], ["C", 0.3333, 0.0, 0.4804], ["C", 0.1667, 0.1667, 0.4804], ["C", 0.3333, 0.5, 0.4804], ["C", 0.5, 0.8333, 0.4804], ["C", 0.5, 0.3333, 0.4804], ["C", 0.6667, 0.6667, 0.4804], ["C", 0.8333, 0.0, 0.4804], ["C", 0.6667, 0.1667, 0.4804], ["C", 0.8333, 0.5, 0.4804], ["C", 0.0, 0.8333, 0.4804], ["C", 0.0, 0.3333, 0.4804], ["Si", 0.1667, 0.6667, 0.4387], ["Si", 0.3333, 0.0, 0.4387], ["Si", 0.1667, 0.1667, 0.4387], ["Si", 0.3333, 0.5, 0.4387], ["Si", 0.5, 0.8333, 0.4387], ["Si", 0.5, 0.3333, 0.4387], ["Si", 0.6667, 0.6667, 0.4387], ["Si", 0.8333, 0.0, 0.4387], ["Si", 0.6667, 0.1667, 0.4387], ["Si", 0.8333, 0.5, 0.4387], ["Si", 0.0, 0.8333, 0.4387], ["Si", 0.0, 0.3333, 0.4387], ["C", 1.0, 0.5, 0.4249], ["C", 0.1667, 0.8333, 0.4249], ["C", 0.0, 0.0, 0.4249], ["C", 0.1667, 0.3333, 0.4249], ["C", 0.3333, 0.6667, 0.4249], ["C", 0.3333, 0.1667, 0.4249], ["C", 0.5, 0.5, 0.4249], ["C", 0.6667, 0.8333, 0.4249], ["C", 0.5, 1.0, 0.4249], ["C", 0.6667, 0.3333, 0.4249], ["C", 0.8333, 0.6667, 0.4249], ["C", 0.8333, 0.1667, 0.4249], ["Si", 1.0, 0.5, 0.383], ["Si", 0.1667, 0.8333, 0.383], ["Si", 0.0, 0.0, 0.383], ["Si", 0.1667, 0.3333, 0.383], ["Si", 0.3333, 0.6667, 0.383], ["Si", 0.3333, 0.1667, 0.383], ["Si", 0.5, 0.5, 0.383], ["Si", 0.6667, 0.8333, 0.383], ["Si", 0.5, 1.0, 0.383], ["Si", 0.6667, 0.3333, 0.383], ["Si", 0.8333, 0.6667, 0.383], ["Si", 0.8333, 0.1667, 0.383], ["C", 0.1667, 0.6667, 0.3691], ["C", 0.3333, 0.0, 0.3691], ["C", 0.1667, 0.1667, 0.3691], ["C", 0.3333, 0.5, 0.3691], ["C", 0.5, 0.8333, 0.3691], ["C", 0.5, 0.3333, 0.3691], ["C", 0.6667, 0.6667, 0.3691], ["C", 0.8333, 0.0, 0.3691], ["C", 0.6667, 0.1667, 0.3691], ["C", 0.8333, 0.5, 0.3691], ["C", 0.0, 0.8333, 0.3691], ["C", 0.0, 0.3333, 0.3691], ["H", 0.1667, 0.6667, 0.3455], ["H", 0.3333, 0.0, 0.3455], ["H", 0.1667, 0.1667, 0.3455], ["H", 0.3333, 0.5, 0.3455], ["H", 0.5, 0.8333, 0.3455], ["H", 0.5, 0.3333, 0.3455], ["H", 0.6667, 0.6667, 0.3455], ["H", 0.8333, 0.0, 0.3455], ["H", 0.6667, 0.1667, 0.3455], ["H", 0.8333, 0.5, 0.3455], ["H", 0.0, 0.8333, 0.3455], ["H", 0.0, 0.3333, 0.3455], ["Si", 0.9969, 0.4986, 0.9966], ["Si", 0.1687, 0.839, 0.9999], ["Si", 0.0008, 0.0043, 0.0015], ["Si", 0.1698, 0.3376, 0.9992], ["Si", 0.3343, 0.6685, 0.0076], ["Si", 0.3373, 0.1718, 0.0004], ["Si", 0.5084, 0.5015, 0.9999], ["Si", 0.668, 0.834, 0.0007], ["Si", 0.5013, 0.0042, 0.9991], ["Si", 0.666, 0.3303, 0.0018], ["Si", 0.8313, 0.6688, 0.9989], ["Si", 0.8342, 0.165, 0.9992], ["C", 0.1651, 0.6669, 0.0125], ["C", 0.3357, 0.0033, 0.014], ["C", 0.1703, 0.1718, 0.014], ["C", 0.3386, 0.5026, 0.0135], ["C", 0.5005, 0.8366, 0.0137], ["C", 0.5016, 0.3353, 0.015], ["C", 0.6671, 0.6684, 0.0148], ["C", 0.8322, 0.0007, 0.0147], ["C", 0.6689, 0.1649, 0.0144], ["C", 0.8343, 0.5017, 0.0129], ["C", 0.0005, 0.8346, 0.0135], ["C", 0.0007, 0.3345, 0.0124], ["Si", 0.1653, 0.6663, 0.0558], ["Si", 0.3339, 0.0012, 0.0555], ["Si", 0.1673, 0.1676, 0.0556], ["Si", 0.3345, 0.4998, 0.0562], ["Si", 0.5007, 0.8347, 0.0563], ["Si", 0.5004, 0.3337, 0.0561], ["Si", 0.6672, 0.6667, 0.0558], ["Si", 0.8332, 0.0003, 0.0559], ["Si", 0.6672, 0.1663, 0.0557], ["Si", 0.8337, 0.5003, 0.055], ["Si", 0.9997, 0.8335, 0.0554], ["Si", 0.9993, 0.3331, 0.0548], ["C", 0.1667, 0.5, 0.0694], ["C", 0.3333, 0.8333, 0.0694], ["C", 0.1667, 1.0, 0.0694], ["C", 0.3333, 0.3333, 0.0694], ["C", 0.5, 0.6667, 0.0694], ["C", 0.5, 0.1667, 0.0694], ["C", 0.6667, 0.5, 0.0694], ["C", 0.8333, 0.8333, 0.0694], ["C", 0.6667, 1.0, 0.0694], ["C", 0.8333, 0.3333, 0.0694], ["C", 0.0, 0.6667, 0.0694], ["C", 0.0, 0.1667, 0.0694], ["Si", 0.1667, 0.5, 0.1113], ["Si", 0.3333, 0.8333, 0.1113], ["Si", 0.1667, 1.0, 0.1113], ["Si", 0.3333, 0.3333, 0.1113], ["Si", 0.5, 0.6667, 0.1113], ["Si", 0.5, 0.1667, 0.1113], ["Si", 0.6667, 0.5, 0.1113], ["Si", 0.8333, 0.8333, 0.1113], ["Si", 0.6667, 1.0, 0.1113], ["Si", 0.8333, 0.3333, 0.1113], ["Si", 0.0, 0.6667, 0.1113], ["Si", 0.0, 0.1667, 0.1113], ["C", 0.1667, 0.6667, 0.1252], ["C", 0.3333, 0.0, 0.1252], ["C", 0.1667, 0.1667, 0.1252], ["C", 0.3333, 0.5, 0.1252], ["C", 0.5, 0.8333, 0.1252], ["C", 0.5, 0.3333, 0.1252], ["C", 0.6667, 0.6667, 0.1252], ["C", 0.8333, 0.0, 0.1252], ["C", 0.6667, 0.1667, 0.1252], ["C", 0.8333, 0.5, 0.1252], ["C", 0.0, 0.8333, 0.1252], ["C", 0.0, 0.3333, 0.1252], ["Si", 0.1667, 0.6667, 0.1669], ["Si", 0.3333, 0.0, 0.1669], ["Si", 0.1667, 0.1667, 0.1669], ["Si", 0.3333, 0.5, 0.1669], ["Si", 0.5, 0.8333, 0.1669], ["Si", 0.5, 0.3333, 0.1669], ["Si", 0.6667, 0.6667, 0.1669], ["Si", 0.8333, 0.0, 0.1669], ["Si", 0.6667, 0.1667, 0.1669], ["Si", 0.8333, 0.5, 0.1669], ["Si", 0.0, 0.8333, 0.1669], ["Si", 0.0, 0.3333, 0.1669], ["C", 1.0, 0.5, 0.1807], ["C", 0.1667, 0.8333, 0.1807], ["C", 0.0, 0.0, 0.1807], ["C", 0.1667, 0.3333, 0.1807], ["C", 0.3333, 0.6667, 0.1807], ["C", 0.3333, 0.1667, 0.1807], ["C", 0.5, 0.5, 0.1807], ["C", 0.6667, 0.8333, 0.1807], ["C", 0.5, 1.0, 0.1807], ["C", 0.6667, 0.3333, 0.1807], ["C", 0.8333, 0.6667, 0.1807], ["C", 0.8333, 0.1667, 0.1807], ["Si", 1.0, 0.5, 0.2226], ["Si", 0.1667, 0.8333, 0.2226], ["Si", 0.0, 0.0, 0.2226], ["Si", 0.1667, 0.3333, 0.2226], ["Si", 0.3333, 0.6667, 0.2226], ["Si", 0.3333, 0.1667, 0.2226], ["Si", 0.5, 0.5, 0.2226], ["Si", 0.6667, 0.8333, 0.2226], ["Si", 0.5, 1.0, 0.2226], ["Si", 0.6667, 0.3333, 0.2226], ["Si", 0.8333, 0.6667, 0.2226], ["Si", 0.8333, 0.1667, 0.2226], ["C", 0.1667, 0.6667, 0.2365], ["C", 0.3333, 0.0, 0.2365], ["C", 0.1667, 0.1667, 0.2365], ["C", 0.3333, 0.5, 0.2365], ["C", 0.5, 0.8333, 0.2365], ["C", 0.5, 0.3333, 0.2365], ["C", 0.6667, 0.6667, 0.2365], ["C", 0.8333, 0.0, 0.2365], ["C", 0.6667, 0.1667, 0.2365], ["C", 0.8333, 0.5, 0.2365], ["C", 0.0, 0.8333, 0.2365], ["C", 0.0, 0.3333, 0.2365], ["H", 0.1667, 0.6667, 0.2602], ["H", 0.3333, 0.0, 0.2602], ["H", 0.1667, 0.1667, 0.2602], ["H", 0.3333, 0.5, 0.2602], ["H", 0.5, 0.8333, 0.2602], ["H", 0.5, 0.3333, 0.2602], ["H", 0.6667, 0.6667, 0.2602], ["H", 0.8333, 0.0, 0.2602], ["H", 0.6667, 0.1667, 0.2602], ["H", 0.8333, 0.5, 0.2602], ["H", 0.0, 0.8333, 0.2602], ["H", 0.0, 0.3333, 0.2602], ["Hf", 0.7771, 0.893, 0.7706], ["O", 0.8519, 0.6685, 0.6445], ["O", 0.2422, 0.9013, 0.8958], ["O", 0.1777, 0.8851, 0.6415], ["O", 0.1175, 0.0417, 0.9157], ["Hf", 0.5115, 0.8729, 0.7336], ["O", 0.2624, 0.6958, 0.8434], ["O", 0.1783, 0.8511, 0.9643], ["O", 0.9714, 0.6971, 0.9087], ["O", 0.0908, 0.1579, 0.6947], ["Hf", 0.2661, 0.0057, 0.9346], ["O", 0.3129, 0.4858, 0.871], ["O", 0.567, 0.4893, 0.6991], ["O", 0.9561, 0.7452, 0.8459], ["Sr", 0.1509, 0.5231, 0.7489], ["O", 0.5941, 0.7425, 0.8658], ["O", 0.3717, 0.1697, 0.6967], ["O", 0.216, 0.055, 0.7532], ["O", 0.759, 0.3475, 0.9177], ["O", 0.5253, 0.0354, 0.7058], ["O", 0.4076, 0.0481, 0.8247], ["O", 0.1119, 0.4633, 0.6978], ["Hf", 0.6794, 0.7024, 0.9351], ["O", 0.192, 0.3647, 0.9641], ["O", 0.8354, 0.4586, 0.819], ["O", 0.8287, 0.155, 0.9621], ["Sr", 0.116, 0.6786, 0.6717], ["Hf", 0.7715, 0.7437, 0.8338], ["Sr", 0.392, 0.5882, 0.6784], ["Hf", 0.3722, 0.7052, 0.8805], ["O", 0.0522, 0.3686, 0.8187], ["Hf", 0.5467, 0.3523, 0.9332], ["O", 0.5075, 0.0072, 0.9631], ["Sr", 0.7012, 0.2469, 0.7319], ["O", 0.3065, 0.7605, 0.7204], ["O", 0.616, 0.5393, 0.8365], ["Hf", 0.0517, 0.5457, 0.8343], ["O", 0.6699, 0.8542, 0.6436], ["Hf", 0.093, 0.1332, 0.7393], ["O", 0.8181, 0.1786, 0.6952], ["Hf", 0.9741, 0.5226, 0.9153], ["O", 0.511, 0.0126, 0.6424], ["O", 0.319, 0.6816, 0.6427], ["Hf", 0.2554, 0.4384, 0.9233], ["O", 0.3493, 0.18, 0.9641], ["Hf", 0.7102, 0.9743, 0.8627], ["O", 0.811, 0.6715, 0.9637], ["Hf", 0.5083, 0.3418, 0.6674], ["Hf", 0.3164, 0.9895, 0.7229], ["O", 0.7078, 0.8764, 0.8153], ["O", 0.8977, 0.3738, 0.7664], ["O", 0.6561, 0.3311, 0.6436], ["O", 0.6529, 0.5319, 0.9078], ["Hf", 0.3774, 0.0653, 0.8669], ["Hf", 0.5027, 0.4899, 0.8753], ["O", 0.8966, 0.931, 0.7353], ["Hf", 0.1698, 0.0492, 0.6676], ["O", 0.999, 0.504, 0.9612], ["O", 0.7066, 0.0447, 0.7659], ["Hf", 0.0227, 0.8701, 0.8838], ["Sr", 0.1243, 0.2354, 0.8568], ["O", 0.4693, 0.6363, 0.9165], ["O", 0.4767, 0.1412, 0.9157], ["O", 0.3377, 0.1848, 0.6406], ["O", 0.6571, 0.4171, 0.767], ["O", 0.8907, 0.9509, 0.8606], ["O", 0.1806, 0.0317, 0.8549], ["O", 0.1321, 0.8974, 0.6989], ["Sr", 0.8037, 0.7905, 0.6817], ["O", 0.9949, 0.9978, 0.6426], ["O", 0.4888, 0.4876, 0.6423], ["O", 0.9861, 0.4737, 0.8732], ["O", 0.6481, 0.3049, 0.9665], ["O", 0.6068, 0.841, 0.6983], ["O", 0.4987, 0.9305, 0.8713], ["O", 0.8291, 0.1558, 0.6409], ["O", 0.9993, 0.0245, 0.9666], ["Sr", 0.1553, 0.9208, 0.8032], ["O", 0.1655, 0.3281, 0.6426], ["Hf", 0.945, 0.0735, 0.9288], ["O", 0.842, 0.8642, 0.9138], ["O", 0.5599, 0.7443, 0.76], ["Hf", 0.8789, 0.2165, 0.7957], ["O", 0.4151, 0.9649, 0.7603], ["O", 0.0672, 0.2677, 0.9086], ["O", 0.5224, 0.4952, 0.9638], ["Hf", 0.6704, 0.1482, 0.9335], ["Hf", 0.8606, 0.55, 0.7817], ["O", 0.3746, 0.3457, 0.9127], ["Sr", 0.4787, 0.8862, 0.8072], ["O", 0.2206, 0.3407, 0.7501], ["Hf", 0.6562, 0.0151, 0.6698], ["O", 0.9889, 0.4583, 0.6433], ["O", 0.7536, 0.1336, 0.8322], ["O", 0.078, 0.6607, 0.7902], ["O", 0.2074, 0.5994, 0.912], ["O", 0.8325, 0.7357, 0.7899], ["Hf", 0.0044, 0.3008, 0.6707], ["O", 0.7584, 0.065, 0.9051], ["Sr", 0.5788, 0.3045, 0.8173], ["Sr", 0.4868, 0.4777, 0.7479], ["O", 0.9715, 0.1005, 0.783], ["O", 0.659, 0.8296, 0.9652], ["O", 0.4589, 0.2839, 0.8636]]}, "structure_after_r2scan": {"lattice_angstrom": [[9.228, 5.328, 0.0], [-9.228, 5.328, 0.0], [0.0, 0.0, 45.251]], "sites_fractional": [["Si", 0.9956, 0.4896, 0.6071], ["Si", 0.1659, 0.8411, 0.606], ["Si", 0.997, 0.9978, 0.6054], ["Si", 0.1663, 0.333, 0.6067], ["Si", 0.3302, 0.67, 0.6072], ["Si", 0.3343, 0.1692, 0.6035], ["Si", 0.4991, 0.4996, 0.6048], ["Si", 0.6662, 0.8338, 0.6057], ["Si", 0.4996, 0.0007, 0.6055], ["Si", 0.6679, 0.3324, 0.6058], ["Si", 0.8371, 0.6652, 0.608], ["Si", 0.8304, 0.1633, 0.6038], ["C", 0.1615, 0.6668, 0.5937], ["C", 0.3346, 0.0022, 0.5914], ["C", 0.1656, 0.1665, 0.5919], ["C", 0.3319, 0.5015, 0.5928], ["C", 0.4986, 0.833, 0.592], ["C", 0.5016, 0.3343, 0.5913], ["C", 0.668, 0.6664, 0.593], ["C", 0.8323, 0.9982, 0.5912], ["C", 0.6657, 0.1667, 0.5913], ["C", 0.8336, 0.4978, 0.5927], ["C", 0.998, 0.8331, 0.5916], ["C", 0.9997, 0.3293, 0.5914], ["Si", 0.165, 0.6666, 0.551], ["Si", 0.3335, 0.0001, 0.5498], ["Si", 0.166, 0.1666, 0.5501], ["Si", 0.3328, 0.5004, 0.5506], ["Si", 0.4995, 0.8329, 0.5503], ["Si", 0.5007, 0.3335, 0.5497], ["Si", 0.6673, 0.6668, 0.5507], ["Si", 0.8333, 0.9993, 0.5498], ["Si", 0.6664, 0.1669, 0.5498], ["Si", 0.8336, 0.4997, 0.5507], ["Si", 0.9992, 0.8328, 0.5503], ["Si", 0.0002, 0.3327, 0.55], ["C", 0.1667, 0.5, 0.5362], ["C", 0.3333, 0.8333, 0.5362], ["C", 0.1667, 1.0, 0.5362], ["C", 0.3333, 0.3333, 0.5362], ["C", 0.5, 0.6667, 0.5362], ["C", 0.5, 0.1667, 0.5362], ["C", 0.6667, 0.5, 0.5362], ["C", 0.8333, 0.8333, 0.5362], ["C", 0.6667, 1.0, 0.5362], ["C", 0.8333, 0.3333, 0.5362], ["C", 0.0, 0.6667, 0.5362], ["C", 0.0, 0.1667, 0.5362], ["Si", 0.1667, 0.5, 0.4943], ["Si", 0.3333, 0.8333, 0.4943], ["Si", 0.1667, 1.0, 0.4943], ["Si", 0.3333, 0.3333, 0.4943], ["Si", 0.5, 0.6667, 0.4943], ["Si", 0.5, 0.1667, 0.4943], ["Si", 0.6667, 0.5, 0.4943], ["Si", 0.8333, 0.8333, 0.4943], ["Si", 0.6667, 1.0, 0.4943], ["Si", 0.8333, 0.3333, 0.4943], ["Si", 0.0, 0.6667, 0.4943], ["Si", 0.0, 0.1667, 0.4943], ["C", 0.1667, 0.6667, 0.4804], ["C", 0.3333, 0.0, 0.4804], ["C", 0.1667, 0.1667, 0.4804], ["C", 0.3333, 0.5, 0.4804], ["C", 0.5, 0.8333, 0.4804], ["C", 0.5, 0.3333, 0.4804], ["C", 0.6667, 0.6667, 0.4804], ["C", 0.8333, 0.0, 0.4804], ["C", 0.6667, 0.1667, 0.4804], ["C", 0.8333, 0.5, 0.4804], ["C", 0.0, 0.8333, 0.4804], ["C", 0.0, 0.3333, 0.4804], ["Si", 0.1667, 0.6667, 0.4387], ["Si", 0.3333, 0.0, 0.4387], ["Si", 0.1667, 0.1667, 0.4387], ["Si", 0.3333, 0.5, 0.4387], ["Si", 0.5, 0.8333, 0.4387], ["Si", 0.5, 0.3333, 0.4387], ["Si", 0.6667, 0.6667, 0.4387], ["Si", 0.8333, 0.0, 0.4387], ["Si", 0.6667, 0.1667, 0.4387], ["Si", 0.8333, 0.5, 0.4387], ["Si", 0.0, 0.8333, 0.4387], ["Si", 0.0, 0.3333, 0.4387], ["C", 1.0, 0.5, 0.4249], ["C", 0.1667, 0.8333, 0.4249], ["C", 0.0, 0.0, 0.4249], ["C", 0.1667, 0.3333, 0.4249], ["C", 0.3333, 0.6667, 0.4249], ["C", 0.3333, 0.1667, 0.4249], ["C", 0.5, 0.5, 0.4249], ["C", 0.6667, 0.8333, 0.4249], ["C", 0.5, 1.0, 0.4249], ["C", 0.6667, 0.3333, 0.4249], ["C", 0.8333, 0.6667, 0.4249], ["C", 0.8333, 0.1667, 0.4249], ["Si", 1.0, 0.5, 0.383], ["Si", 0.1667, 0.8333, 0.383], ["Si", 0.0, 0.0, 0.383], ["Si", 0.1667, 0.3333, 0.383], ["Si", 0.3333, 0.6667, 0.383], ["Si", 0.3333, 0.1667, 0.383], ["Si", 0.5, 0.5, 0.383], ["Si", 0.6667, 0.8333, 0.383], ["Si", 0.5, 1.0, 0.383], ["Si", 0.6667, 0.3333, 0.383], ["Si", 0.8333, 0.6667, 0.383], ["Si", 0.8333, 0.1667, 0.383], ["C", 0.1667, 0.6667, 0.3691], ["C", 0.3333, 0.0, 0.3691], ["C", 0.1667, 0.1667, 0.3691], ["C", 0.3333, 0.5, 0.3691], ["C", 0.5, 0.8333, 0.3691], ["C", 0.5, 0.3333, 0.3691], ["C", 0.6667, 0.6667, 0.3691], ["C", 0.8333, 0.0, 0.3691], ["C", 0.6667, 0.1667, 0.3691], ["C", 0.8333, 0.5, 0.3691], ["C", 0.0, 0.8333, 0.3691], ["C", 0.0, 0.3333, 0.3691], ["H", 0.1667, 0.6667, 0.3455], ["H", 0.3333, 0.0, 0.3455], ["H", 0.1667, 0.1667, 0.3455], ["H", 0.3333, 0.5, 0.3455], ["H", 0.5, 0.8333, 0.3455], ["H", 0.5, 0.3333, 0.3455], ["H", 0.6667, 0.6667, 0.3455], ["H", 0.8333, 0.0, 0.3455], ["H", 0.6667, 0.1667, 0.3455], ["H", 0.8333, 0.5, 0.3455], ["H", 0.0, 0.8333, 0.3455], ["H", 0.0, 0.3333, 0.3455], ["Si", 0.9959, 0.4965, 0.9962], ["Si", 0.1674, 0.8376, 0.9991], ["Si", 0.0005, 0.0019, 0.0005], ["Si", 0.1686, 0.3358, 0.9993], ["Si", 0.3336, 0.6671, 0.007], ["Si", 0.3357, 0.1697, 0.0003], ["Si", 0.5062, 0.4993, 0.9997], ["Si", 0.6671, 0.8316, 1.0], ["Si", 0.5001, 0.001, 0.9994], ["Si", 0.6649, 0.3281, 0.0015], ["Si", 0.8301, 0.6659, 0.9983], ["Si", 0.8334, 0.1634, 0.999], ["C", 0.1643, 0.6658, 0.012], ["C", 0.3343, 0.0013, 0.0138], ["C", 0.1686, 0.1694, 0.0138], ["C", 0.3372, 0.501, 0.0135], ["C", 0.5005, 0.8343, 0.0138], ["C", 0.5008, 0.3334, 0.0147], ["C", 0.6664, 0.6665, 0.0143], ["C", 0.8323, 0.9988, 0.0139], ["C", 0.6684, 0.1636, 0.0143], ["C", 0.8332, 0.4995, 0.0125], ["C", 0.9992, 0.8325, 0.0131], ["C", 0.9998, 0.333, 0.0122], ["Si", 0.1652, 0.6662, 0.0556], ["Si", 0.3335, 0.0008, 0.0554], ["Si", 0.1667, 0.167, 0.0554], ["Si", 0.3344, 0.4998, 0.0562], ["Si", 0.5006, 0.834, 0.0563], ["Si", 0.5003, 0.3335, 0.0559], ["Si", 0.667, 0.6664, 0.0555], ["Si", 0.8332, 0.9997, 0.0555], ["Si", 0.6672, 0.1661, 0.0556], ["Si", 0.8334, 0.4998, 0.0547], ["Si", 0.9995, 0.8331, 0.055], ["Si", 0.9989, 0.3326, 0.0547], ["C", 0.1667, 0.5, 0.0694], ["C", 0.3333, 0.8333, 0.0694], ["C", 0.1667, 1.0, 0.0694], ["C", 0.3333, 0.3333, 0.0694], ["C", 0.5, 0.6667, 0.0694], ["C", 0.5, 0.1667, 0.0694], ["C", 0.6667, 0.5, 0.0694], ["C", 0.8333, 0.8333, 0.0694], ["C", 0.6667, 1.0, 0.0694], ["C", 0.8333, 0.3333, 0.0694], ["C", 0.0, 0.6667, 0.0694], ["C", 0.0, 0.1667, 0.0694], ["Si", 0.1667, 0.5, 0.1113], ["Si", 0.3333, 0.8333, 0.1113], ["Si", 0.1667, 1.0, 0.1113], ["Si", 0.3333, 0.3333, 0.1113], ["Si", 0.5, 0.6667, 0.1113], ["Si", 0.5, 0.1667, 0.1113], ["Si", 0.6667, 0.5, 0.1113], ["Si", 0.8333, 0.8333, 0.1113], ["Si", 0.6667, 1.0, 0.1113], ["Si", 0.8333, 0.3333, 0.1113], ["Si", 0.0, 0.6667, 0.1113], ["Si", 0.0, 0.1667, 0.1113], ["C", 0.1667, 0.6667, 0.1252], ["C", 0.3333, 0.0, 0.1252], ["C", 0.1667, 0.1667, 0.1252], ["C", 0.3333, 0.5, 0.1252], ["C", 0.5, 0.8333, 0.1252], ["C", 0.5, 0.3333, 0.1252], ["C", 0.6667, 0.6667, 0.1252], ["C", 0.8333, 0.0, 0.1252], ["C", 0.6667, 0.1667, 0.1252], ["C", 0.8333, 0.5, 0.1252], ["C", 0.0, 0.8333, 0.1252], ["C", 0.0, 0.3333, 0.1252], ["Si", 0.1667, 0.6667, 0.1669], ["Si", 0.3333, 0.0, 0.1669], ["Si", 0.1667, 0.1667, 0.1669], ["Si", 0.3333, 0.5, 0.1669], ["Si", 0.5, 0.8333, 0.1669], ["Si", 0.5, 0.3333, 0.1669], ["Si", 0.6667, 0.6667, 0.1669], ["Si", 0.8333, 0.0, 0.1669], ["Si", 0.6667, 0.1667, 0.1669], ["Si", 0.8333, 0.5, 0.1669], ["Si", 0.0, 0.8333, 0.1669], ["Si", 0.0, 0.3333, 0.1669], ["C", 1.0, 0.5, 0.1807], ["C", 0.1667, 0.8333, 0.1807], ["C", 0.0, 0.0, 0.1807], ["C", 0.1667, 0.3333, 0.1807], ["C", 0.3333, 0.6667, 0.1807], ["C", 0.3333, 0.1667, 0.1807], ["C", 0.5, 0.5, 0.1807], ["C", 0.6667, 0.8333, 0.1807], ["C", 0.5, 1.0, 0.1807], ["C", 0.6667, 0.3333, 0.1807], ["C", 0.8333, 0.6667, 0.1807], ["C", 0.8333, 0.1667, 0.1807], ["Si", 1.0, 0.5, 0.2226], ["Si", 0.1667, 0.8333, 0.2226], ["Si", 0.0, 0.0, 0.2226], ["Si", 0.1667, 0.3333, 0.2226], ["Si", 0.3333, 0.6667, 0.2226], ["Si", 0.3333, 0.1667, 0.2226], ["Si", 0.5, 0.5, 0.2226], ["Si", 0.6667, 0.8333, 0.2226], ["Si", 0.5, 1.0, 0.2226], ["Si", 0.6667, 0.3333, 0.2226], ["Si", 0.8333, 0.6667, 0.2226], ["Si", 0.8333, 0.1667, 0.2226], ["C", 0.1667, 0.6667, 0.2365], ["C", 0.3333, 0.0, 0.2365], ["C", 0.1667, 0.1667, 0.2365], ["C", 0.3333, 0.5, 0.2365], ["C", 0.5, 0.8333, 0.2365], ["C", 0.5, 0.3333, 0.2365], ["C", 0.6667, 0.6667, 0.2365], ["C", 0.8333, 0.0, 0.2365], ["C", 0.6667, 0.1667, 0.2365], ["C", 0.8333, 0.5, 0.2365], ["C", 0.0, 0.8333, 0.2365], ["C", 0.0, 0.3333, 0.2365], ["H", 0.1667, 0.6667, 0.2602], ["H", 0.3333, 0.0, 0.2602], ["H", 0.1667, 0.1667, 0.2602], ["H", 0.3333, 0.5, 0.2602], ["H", 0.5, 0.8333, 0.2602], ["H", 0.5, 0.3333, 0.2602], ["H", 0.6667, 0.6667, 0.2602], ["H", 0.8333, 0.0, 0.2602], ["H", 0.6667, 0.1667, 0.2602], ["H", 0.8333, 0.5, 0.2602], ["H", 0.0, 0.8333, 0.2602], ["H", 0.0, 0.3333, 0.2602], ["Hf", 0.7682, 0.8723, 0.7672], ["O", 0.8504, 0.6654, 0.6435], ["O", 0.2218, 0.8935, 0.8968], ["O", 0.1731, 0.8769, 0.6417], ["O", 0.1018, 0.0419, 0.912], ["Hf", 0.4851, 0.8323, 0.7309], ["O", 0.2491, 0.671, 0.8418], ["O", 0.1741, 0.8516, 0.9634], ["O", 0.9548, 0.6771, 0.9059], ["O", 0.0928, 0.1511, 0.6938], ["Hf", 0.2468, 0.0076, 0.9341], ["O", 0.3033, 0.4699, 0.87], ["O", 0.5807, 0.4928, 0.6978], ["O", 0.9293, 0.7426, 0.8452], ["Sr", 0.1304, 0.4992, 0.7496], ["O", 0.5805, 0.7411, 0.8615], ["O", 0.3827, 0.1823, 0.6974], ["O", 0.2237, 0.0663, 0.7546], ["O", 0.7478, 0.3371, 0.9168], ["O", 0.5132, 0.0134, 0.7067], ["O", 0.391, 0.0235, 0.8239], ["O", 0.0123, 0.4186, 0.7019], ["Hf", 0.6716, 0.6901, 0.9349], ["O", 0.1911, 0.3616, 0.9641], ["O", 0.8266, 0.4526, 0.8221], ["O", 0.8258, 0.1506, 0.9619], ["Sr", 0.1185, 0.6684, 0.6726], ["Hf", 0.7479, 0.7333, 0.8324], ["Sr", 0.3806, 0.5626, 0.6776], ["Hf", 0.3603, 0.6907, 0.8795], ["O", 0.0301, 0.3262, 0.82], ["Hf", 0.5367, 0.3424, 0.9334], ["O", 0.5061, 0.9998, 0.9637], ["Sr", 0.7304, 0.239, 0.7282], ["O", 0.304, 0.6762, 0.7159], ["O", 0.5965, 0.5242, 0.8347], ["Hf", 0.0392, 0.5084, 0.8336], ["O", 0.6715, 0.8471, 0.642], ["Hf", 0.0847, 0.1221, 0.7388], ["O", 0.8094, 0.1277, 0.694], ["Hf", 0.9645, 0.5085, 0.9147], ["O", 0.5066, 0.0068, 0.6415], ["O", 0.3218, 0.6766, 0.6429], ["Hf", 0.2474, 0.4289, 0.9232], ["O", 0.3458, 0.1789, 0.9639], ["Hf", 0.6954, 0.9696, 0.8634], ["O", 0.8083, 0.6642, 0.9629], ["Hf", 0.5165, 0.3422, 0.6666], ["Hf", 0.3257, 0.008, 0.7246], ["O", 0.7124, 0.8797, 0.8116], ["O", 0.878, 0.3414, 0.7708], ["O", 0.6592, 0.3272, 0.6427], ["O", 0.6402, 0.5184, 0.9068], ["Hf", 0.361, 0.0442, 0.8663], ["Hf", 0.4894, 0.4689, 0.874], ["O", 0.894, 0.9077, 0.7327], ["Hf", 0.1719, 0.0426, 0.6671], ["O", 0.9942, 0.4973, 0.9606], ["O", 0.6928, 0.024, 0.7641], ["Hf", 0.0042, 0.8566, 0.8832], ["Sr", 0.1147, 0.2117, 0.8591], ["O", 0.4637, 0.6261, 0.9141], ["O", 0.4632, 0.1303, 0.9162], ["O", 0.3377, 0.1826, 0.6408], ["O", 0.6501, 0.3922, 0.7667], ["O", 0.8794, 0.959, 0.8605], ["O", 0.1657, 0.0089, 0.853], ["O", 0.1553, 0.8984, 0.7], ["Sr", 0.7856, 0.7658, 0.6822], ["O", 0.0013, 0.0008, 0.6421], ["O", 0.4936, 0.484, 0.6413], ["O", 0.9799, 0.4529, 0.8733], ["O", 0.6442, 0.2991, 0.9661], ["O", 0.5898, 0.8143, 0.6957], ["O", 0.4772, 0.916, 0.8723], ["O", 0.8203, 0.152, 0.6402], ["O", 0.0045, 0.0176, 0.965], ["Sr", 0.143, 0.8992, 0.8025], ["O", 0.1624, 0.3304, 0.6434], ["Hf", 0.9304, 0.0641, 0.9288], ["O", 0.8304, 0.8517, 0.9127], ["O", 0.555, 0.723, 0.7578], ["Hf", 0.8527, 0.1756, 0.7958], ["O", 0.366, 0.8982, 0.7574], ["O", 0.0534, 0.2621, 0.9101], ["O", 0.5178, 0.492, 0.9633], ["Hf", 0.66, 0.1399, 0.9344], ["Hf", 0.8449, 0.5319, 0.7839], ["O", 0.3626, 0.3312, 0.9123], ["Sr", 0.4661, 0.8626, 0.8058], ["O", 0.212, 0.3305, 0.7469], ["Hf", 0.6428, 0.9887, 0.6684], ["O", 0.9892, 0.4551, 0.6428], ["O", 0.7142, 0.1132, 0.8312], ["O", 0.0618, 0.6315, 0.7899], ["O", 0.1997, 0.5886, 0.9114], ["O", 0.8147, 0.7143, 0.7883], ["Hf", 0.9848, 0.2804, 0.6702], ["O", 0.7436, 0.0543, 0.9057], ["Sr", 0.5741, 0.2785, 0.8178], ["Sr", 0.48, 0.455, 0.7467], ["O", 0.9619, 0.0816, 0.7787], ["O", 0.6593, 0.8259, 0.9641], ["O", 0.4411, 0.2634, 0.8624]]}, "definitions": "The barrier for holes is the channel's valence edge less the insulator's, and that for electrons is the insulator's conduction edge less the channel's. By our own rule, the glass's valence edge passes over one filled level for every 20 anions, which in oxides usually puts it 0.2 to 0.7 eV under the highest, and with nitrogen can put it further. Its conduction edge passes over up to as many empty levels that are spread over fewer than ten atoms.", "run_times": ["r²SCAN and HSE06 on the channel's crystal (8 atoms): 8 s on 16 vCPUs (Intel Xeon).", "melt, quench and vibrations of the glass with PET-MAD, 6 runs (100 atoms): 2,120 to 2,501 s each on 4 vCPUs (AMD EPYC).", "r²SCAN relaxation of the glass in the DFT code, 6 runs (100 atoms): 233 to 700 s each on 16 vCPUs (AMD EPYC, Intel Xeon).", "levels of the glass in the DFT code, once with HSE06 and twice with dielectric-dependent PBE0, 6 runs (100 atoms): 541 to 2,048 s each on 16 vCPUs (AMD EPYC, Intel Xeon).", "melt and quench of the insulator on the channel with PET-MAD, 10 runs (272 atoms): 877 to 4,091 s each on 16 vCPUs (AMD EPYC).", "r²SCAN relaxation of the stack in the DFT code, 10 runs (368 atoms): 272 to 892 s each on 16 vCPUs (AMD EPYC, Intel Xeon)."]}